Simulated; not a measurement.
{"formula": "BaCuTeF", "space_group": "P4/nmm", "property": "relaxed structure and ground state", "method": {"name": "rev-vdW-DF2", "program": "VASP 6.6.1", "in_general": "The crystal is relaxed with density functional theory in VASP, a plane-wave PAW code, using rev-vdW-DF2, a nonlocal van der Waals functional, with spin. DFT starts from a learned potential's guess (PET-MAD or PET-OMat) where that lies near the starting structure, and from the starting structure too where the guess goes far. A few collinear magnetic orders are tried wherever a moment survives, and the relaxation keeps the starting symmetry unless such an order lowers it. All this is at 0 K, for perfectly ordered crystals, without zero-point energy, spin–orbit coupling or a Hubbard U. VASP gives the energies, forces and stresses, and our own optimiser moves the atoms and the cell, with the stress corrected for the finite cutoff.", "caveats": ["Spin–orbit coupling, which is left out, may narrow this gap. In our tests on 257 tellurides, pooled over methods from PBE and r²SCAN to hybrids and G₀W₀, it took 0.2 eV off the gap in the median, and up to 0.6."]}, "structure": {"origin_choice": 2, "cell": {"a": 4.423, "c": 9.291}, "sites": [["Ba", "2c", 0.25, 0.25, 0.3421], ["Cu", "2a", 0.75, 0.25, 0], ["Te", "2c", 0.25, 0.25, 0.8366], ["F", "2b", 0.75, 0.25, 0.5]], "relaxed_in": "rev-vdW-DF2", "starting_structure": "a calculated one from the Materials Project", "before_relaxation": {"space_group": "P4/nmm", "origin_choice": 2, "cell": {"a": 4.449, "c": 9.527}, "sites": [["Ba", "2c", 0.25, 0.25, 0.3412], ["Cu", "2a", 0.75, 0.25, 0], ["Te", "2c", 0.25, 0.25, 0.8409], ["F", "2b", 0.75, 0.25, 0.5]]}}, "values": {"volume_Å3_per_atom": 22.72, "density_g_per_cm3": 6.35, "formation_energy_eV_per_atom": -2.007, "band_gap_eV": 0.94, "least_direct_gap_eV": 0.94, "magnetic_order": "none"}, "notes_on_the_results": {"notes": ["Relaxed BaCuTeF: space group P4/nmm, 8 atoms in the primitive cell, 22.72 Å³ per atom, 6.35 g/cm³", "Neighbours: Ba has 4 F at 2.65 Å and 4 Te at 3.54 Å [BaF₄Te₄ square antiprism]. Cu has 4 Te at 2.68 Å and 4 Cu at 3.13 Å [CuTe₄ tetrahedron]. Te has 4 Cu at 2.68 Å and 4 Ba at 3.54 Å. F has 4 Ba at 2.65 Å. The shortest Ba–Cu distance is 3.87 Å.", "Formation energy: −2.007 eV per atom, from bcc Ba (space group Im-3m), fcc Cu (space group Fm-3m), trigonal Te (space group P3_121) and F₂ molecules.", "Magnetism: no moments survive from a start with parallel spins.", "Band gap (rev-vdW-DF2): 0.94 eV, direct, at Γ. Spin–orbit coupling, which is left out, may narrow this gap. In our tests on 257 tellurides, pooled over methods from PBE and r²SCAN to hybrids and G₀W₀, it took 0.2 eV off the gap in the median, and up to 0.6."]}, "run_times": {"this_calculation": ["VASP, rev-vdW-DF2 single point, 3 runs (8 atoms): from 29 s (32 k-points, spin-polarised, light settings) to 34 s (100 k-points) on 16 vCPUs (Intel Xeon), summing to 97 s.", "The learned potential PET-OMat, finite-difference Hessian to precondition DFT's relaxation (8 atoms): 10 s on 4 vCPUs (AMD EPYC).", "VASP, rev-vdW-DF2 relaxation (8 atoms, 64 k-points, 3 steps): 67 s on 16 vCPUs (Intel Xeon).", "VASP, rev-vdW-DF2 single point with band energies (8 atoms, 100 k-points, bands at 99 k-points): 85 s on 16 vCPUs (Intel Xeon).", "Together these used 67 vCPU-minutes."]}}